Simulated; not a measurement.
{"formula": "Rb2PuHfTe4", "space_group": "P2/m", "property": "magnetic ground state among collinear orders", "method": {"name": "r²SCAN+rVV10", "program": "dft", "known_error": "On compounds of Ce, Yb and the actinides in our tests, it told rightly whether a magnet has a net moment or is an antiferromagnet in 29 of 41, and gave moments to 30 of 43 that have no magnetic order."}, "notes": ["The moments are spins alone, and a site's is that within a sphere whose radius is about 0.4 of its atom's shortest bond.", "A label such as Te1 counts that element's sites, in the structure's order.", "The values with spin–orbit coupling rest on a further run, with no atom moved and the spins started along c. All the others leave it out. A small change in an actinide's spin doesn't show that the coupling matters little.", "A partly filled 5f shell has several states in r²SCAN, and a calculation can end in one that is up to 0.1 eV per atom above the lowest, with another gap and another ranking of the magnetic orders. In our tests, r²SCAN's volumes for metals with moments on plutonium ran from 6% too small to 10% too large.", "The moments on plutonium are the spins alone, without the orbital moment, which opposes the spin and is usually as large or larger. The real moments on plutonium, and their order, may be quite different, and in many such metals they vanish. With five 5f electrons plutonium's real moment is about 1 μB at most, and with six it is zero, so a larger spin here doesn't mean a larger real moment.", "DFT can miss strong correlation in the 5f bands of plutonium, so the real states at the Fermi level may be quite different.", "r²SCAN+rVV10 can give a metal moments that are too large, or that the real one lacks, and can choose the wrong order."], "caution": "Some of these results are doubtful; see the notes after them.", "structure": {"cell": {"a": 7.647, "b": 4.36, "c": 8.845, "beta": 106.21}, "sites": [["Rb", "1a", 0, 0, 0], ["Rb", "1e", 0.5, 0.5, 0], ["Pu", "1f", 0, 0.5, 0.5], ["Hf", "1g", 0.5, 0, 0.5], ["Te", "2m", 0.2558, 0, 0.7039], ["Te", "2n", 0.2872, 0.5, 0.3051]], "relaxed_in": "r²SCAN+rVV10", "starting_structure": "a calculated one from the Alexandria database"}, "values": {"magnetic_order": "antiferromagnetic", "kind_of_order_is_decided_in_this_method": false, "net_moment_μB_per_formula_unit": 0.0, "site_moments_μB": {"Pu": [5.2, -5.2], "Hf": [0.29, -0.29], "Te1": [0.05, -0.05], "Te2": [0.03, -0.03]}, "with_spin_orbit": {"sizes_of_spin_moments_μB": {"Pu": 4.96, "Hf": 0.33}}, "without_it_on_the_same_k_points": {"sizes_of_spin_moments_μB": {"Pu": 5.21, "Hf": 0.19}}, "list_of_orders": [{"order": "the ground state's order (spins opposed in none of the Pu–Pu pairs at 4.36 Å, none at 7.65 Å and all at 8.84 Å)", "energy_meV_per_magnetic_atom": -1.7}, {"order": "parallel spins", "energy_meV_per_magnetic_atom": 0}, {"order": "spins opposed in none of the Pu–Pu pairs at 4.36 Å, half at 7.65 Å and all at 8.84 Å", "energy_meV_per_magnetic_atom": 28}, {"order": "spins opposed in none of the Pu–Pu pairs at 4.36 Å, all at 7.65 Å and all at 8.84 Å", "energy_meV_per_magnetic_atom": 30}, {"order": "spins opposed in all of the Pu–Pu pairs at 4.36 Å, all at 7.65 Å and all at 8.84 Å", "energy_meV_per_magnetic_atom": 33}]}, "ground_state": {"method": "r²SCAN+rVV10", "program": "dft", "energy_above_hull_meV_per_atom": 33}, "notes_on_the_results": {"notes": ["By their coarse meshes of k-points, the list's energies can be several meV off.", "The magnetic order is undecided, since the lowest states are too close to rank with confidence. One of them has a net moment of 6.0 μB per formula unit, and the values are for another. Spins are parallel out to 8.80 Å, and opposed in all of the Pu–Pu pairs at 8.84 Å and in all at 9.86 Å. The spins form alternating (001) layers, 8.5 Å apart.", "This is the lowest state found from nine collinear starts. The list's distances and energies, per Pu, are from rougher runs with fewer k-points, on the structure relaxed from parallel spins. With the full k-points, and relaxed only where that promised a gain, this state lies 0.5 meV per Pu below parallel spins. Relaxing this order promised next to no gain, so its structure is the one to which the parallel start relaxed. The list leaves out further states, from +38 up."]}}